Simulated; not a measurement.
{"material": "amorphous Ga₀.₉Si₀.₁O₁.₅₅ on GaN", "family": "amorphous insulators on GaN and silicon carbide", "design": {"channel": "GaN", "host": "Ga", "guest": "Si", "share": 0.1, "nitrogen": 0}, "what": "one periodic stack of amorphous Ga₀.₉Si₀.₁O₁.₅₅ and GaN(0001), with two interfaces", "formula": "Ga166H18N120O88Si5", "method": "Quenched from the melt with the learned potential PET-MAD, and partly relaxed in r²SCAN with the channel's inner planes held. The barriers use this stack's line-up, HSE06 edges for the channel, and dielectric-dependent PBE0 edges for the vibrating glass. The channel is two mirrored halves, whose backs are capped with hydrogen and face each other across a gap.", "check_against_measurements": {"summary": "Barriers for holes were compared with 18 photoemission values from three groups, mostly of simple oxides on GaN. A change of insulator within one group's values was 0.63 eV off, against 1.03 eV for predicting no change, but among the metal oxides alone it was hardly better than predicting no change. Barriers for electrons failed the same check (1.6 eV off, no better than no change), and oxynitrides, the interface's own dipole and the other properties are unchecked.", "properties": {"barrier for holes": {"bar": "missed, with an error in a change of 0.63 eV, where 0.5 was allowed and predicting no change gives 1.03", "least_change_taken_as_resolved": "0.65 eV"}}, "failed": {"barrier for electrons": "an error in a change of 1.63 eV, against a bar of 0.50 and 1.60 for predicting no change"}}, "known_limit": "Against 12 measured cases on GaN and SiC, ten of this method's conduction edges were within about 0.8 eV, as often high as low. MgO's was about 3 eV too low, and that of an oxide of Al and Ti 1.5 eV too high. So a change in the barrier for electrons between insulators was no better than predicting none.", "caveats": ["By our own rule, a cell is partly crystallised if its cations' strongest Bragg peak is over half a perfect crystal's. Glassy ones have 0.15 to 0.4 of it, and some lie between.", "The hybrid's gaps of these glasses can miss those of real films by about 2 eV either way. Silica's is 9.9 eV against a measured 8.9 (Afanas'ev and Stesmans, 2000), and MgO's barriers on GaN are 2.3 eV for holes and 0.1 for electrons, against a measured 1.2 and 2.8 (Supardan and colleagues, 2019)."], "against_photoemission": "This very pair wasn't compared. In the check's Ga₂O₃ on GaN, the insulator's conduction edge over the channel's valence edge is 0.38 eV below one group's measured value, and the barrier for holes is within 0.1 eV of one group's measured value. This design may miss by another amount.", "quench_ps": 13.8, "partly_crystallised": false, "strongest_bragg_peak_of_the_cations": 0.29, "barriers_ev": {"electrons": 1.032, "holes": 0.977}, "r2scan_gap_at_one_k_point_ev": 1.477, "largest_force_left_ev_angstrom": 0.102, "structure_from_learned_potential": {"lattice_angstrom": [[9.567, 5.524, 0.0], [-9.567, 5.524, 0.0], [0.0, 0.0, 47.52]], "sites_fractional": [["Ga", 0.0049, 0.4998, 0.5887], ["Ga", 0.1727, 0.84, 0.5884], ["Ga", 0.9985, 0.9944, 0.5898], ["Ga", 0.1709, 0.3365, 0.5919], ["Ga", 0.3352, 0.6702, 0.588], ["Ga", 0.3437, 0.1732, 0.5923], ["Ga", 0.5031, 0.5042, 0.5918], ["Ga", 0.6659, 0.8308, 0.5884], ["Ga", 0.5067, 0.0068, 0.5891], ["Ga", 0.6723, 0.337, 0.5913], ["Ga", 0.831, 0.6632, 0.5906], ["Ga", 0.8359, 0.1682, 0.5898], ["N", 0.169, 0.6714, 0.5763], ["N", 0.3397, 0.0072, 0.5765], ["N", 0.1695, 0.1653, 0.5794], ["N", 0.3363, 0.5025, 0.5768], ["N", 0.503, 0.8379, 0.5762], ["N", 0.5063, 0.3399, 0.5775], ["N", 0.6669, 0.6661, 0.5761], ["N", 0.8347, 0.9991, 0.5773], ["N", 0.6713, 0.1717, 0.5762], ["N", 0.8376, 0.5014, 0.577], ["N", 0.0003, 0.8292, 0.5765], ["N", 0.0045, 0.3306, 0.5762], ["Ga", 0.1666, 0.6672, 0.5352], ["Ga", 0.3346, 0.0019, 0.5356], ["Ga", 0.1677, 0.167, 0.5368], ["Ga", 0.3339, 0.4996, 0.5359], ["Ga", 0.5004, 0.8342, 0.5352], ["Ga", 0.5011, 0.3346, 0.5364], ["Ga", 0.6661, 0.6657, 0.5355], ["Ga", 0.8337, 0.0002, 0.5357], ["Ga", 0.6674, 0.168, 0.5356], ["Ga", 0.8333, 0.5, 0.5359], ["Ga", 0.9995, 0.832, 0.5355], ["Ga", 0.0009, 0.3325, 0.5356], ["N", 0.0, 0.5, 0.5223], ["N", 0.1667, 0.8333, 0.5223], ["N", 0.0, 0.0, 0.5223], ["N", 0.1667, 0.3333, 0.5223], ["N", 0.3333, 0.6667, 0.5223], ["N", 0.3333, 0.1667, 0.5223], ["N", 0.5, 0.5, 0.5223], ["N", 0.6667, 0.8333, 0.5223], ["N", 0.5, 0.0, 0.5223], ["N", 0.6667, 0.3333, 0.5223], ["N", 0.8333, 0.6667, 0.5223], ["N", 0.8333, 0.1667, 0.5223], ["Ga", 0.0, 0.5, 0.4811], ["Ga", 0.1667, 0.8333, 0.4811], ["Ga", 0.0, 0.0, 0.4811], ["Ga", 0.1667, 0.3333, 0.4811], ["Ga", 0.3333, 0.6667, 0.4811], ["Ga", 0.3333, 0.1667, 0.4811], ["Ga", 0.5, 0.5, 0.4811], ["Ga", 0.6667, 0.8333, 0.4811], ["Ga", 0.5, 0.0, 0.4811], ["Ga", 0.6667, 0.3333, 0.4811], ["Ga", 0.8333, 0.6667, 0.4811], ["Ga", 0.8333, 0.1667, 0.4811], ["N", 0.1667, 0.6667, 0.4677], ["N", 0.3333, 1.0, 0.4677], ["N", 0.1667, 0.1667, 0.4677], ["N", 0.3333, 0.5, 0.4677], ["N", 0.5, 0.8333, 0.4677], ["N", 0.5, 0.3333, 0.4677], ["N", 0.6667, 0.6667, 0.4677], ["N", 0.8333, 1.0, 0.4677], ["N", 0.6667, 0.1667, 0.4677], ["N", 0.8333, 0.5, 0.4677], ["N", 0.0, 0.8333, 0.4677], ["N", 1.0, 0.3333, 0.4677], ["Ga", 0.1667, 0.6667, 0.4265], ["Ga", 0.3333, 1.0, 0.4265], ["Ga", 0.1667, 0.1667, 0.4265], ["Ga", 0.3333, 0.5, 0.4265], ["Ga", 0.5, 0.8333, 0.4265], ["Ga", 0.5, 0.3333, 0.4265], ["Ga", 0.6667, 0.6667, 0.4265], ["Ga", 0.8333, 1.0, 0.4265], ["Ga", 0.6667, 0.1667, 0.4265], ["Ga", 0.8333, 0.5, 0.4265], ["Ga", 0.0, 0.8333, 0.4265], ["Ga", 1.0, 0.3333, 0.4265], ["N", 0.0, 0.5, 0.413], ["N", 0.1667, 0.8333, 0.413], ["N", 0.0, 0.0, 0.413], ["N", 0.1667, 0.3333, 0.413], ["N", 0.3333, 0.6667, 0.413], ["N", 0.3333, 0.1667, 0.413], ["N", 0.5, 0.5, 0.413], ["N", 0.6667, 0.8333, 0.413], ["N", 0.5, 0.0, 0.413], ["N", 0.6667, 0.3333, 0.413], ["N", 0.8333, 0.6667, 0.413], ["N", 0.8333, 0.1667, 0.413], ["Ga", 0.0, 0.5, 0.3718], ["Ga", 0.1667, 0.8333, 0.3718], ["Ga", 0.0, 0.0, 0.3718], ["Ga", 0.1667, 0.3333, 0.3718], ["Ga", 0.3333, 0.6667, 0.3718], ["Ga", 0.3333, 0.1667, 0.3718], ["Ga", 0.5, 0.5, 0.3718], ["Ga", 0.6667, 0.8333, 0.3718], ["Ga", 0.5, 0.0, 0.3718], ["Ga", 0.6667, 0.3333, 0.3718], ["Ga", 0.8333, 0.6667, 0.3718], ["Ga", 0.8333, 0.1667, 0.3718], ["N", 0.1667, 0.6667, 0.3584], ["N", 0.3333, 1.0, 0.3584], ["N", 0.1667, 0.1667, 0.3584], ["N", 0.3333, 0.5, 0.3584], ["N", 0.5, 0.8333, 0.3584], ["N", 0.5, 0.3333, 0.3584], ["N", 0.6667, 0.6667, 0.3584], ["N", 0.8333, 1.0, 0.3584], ["N", 0.6667, 0.1667, 0.3584], ["N", 0.8333, 0.5, 0.3584], ["N", 0.0, 0.8333, 0.3584], ["N", 1.0, 0.3333, 0.3584], ["H", 0.3333, 1.0, 0.3369], ["H", 0.1667, 0.1667, 0.3369], ["H", 0.3333, 0.5, 0.3369], ["H", 0.5, 0.8333, 0.3369], ["H", 0.6667, 0.6667, 0.3369], ["H", 0.6667, 0.1667, 0.3369], ["H", 0.8333, 0.5, 0.3369], ["H", 0.0, 0.8333, 0.3369], ["H", 1.0, 0.3333, 0.3369], ["Ga", 0.9972, 0.4961, 0.0008], ["Ga", 0.159, 0.8344, 0.0015], ["Ga", 0.9955, 0.9995, 0.0043], ["Ga", 0.1641, 0.329, 0.9989], ["Ga", 0.3253, 0.6593, 0.0022], ["Ga", 0.3375, 0.1675, 0.999], ["Ga", 0.4949, 0.4917, 0.998], ["Ga", 0.6557, 0.8289, 0.9989], ["Ga", 0.4899, 0.9917, 0.0011], ["Ga", 0.663, 0.3303, 0.9984], ["Ga", 0.8311, 0.6672, 0.998], ["Ga", 0.8276, 0.1616, 0.0014], ["N", 0.161, 0.6665, 0.0133], ["N", 0.3287, 0.9973, 0.0143], ["N", 0.1704, 0.1675, 0.0132], ["N", 0.3292, 0.495, 0.0132], ["N", 0.4908, 0.828, 0.0145], ["N", 0.501, 0.33, 0.0139], ["N", 0.6616, 0.6634, 0.0114], ["N", 0.8223, 0.9933, 0.0144], ["N", 0.6579, 0.1608, 0.0125], ["N", 0.83, 0.4988, 0.0122], ["N", 0.9928, 0.8297, 0.0148], ["N", 0.9974, 0.3291, 0.0142], ["Ga", 0.1659, 0.6667, 0.0548], ["Ga", 0.3331, 0.0003, 0.055], ["Ga", 0.1689, 0.1682, 0.0546], ["Ga", 0.3332, 0.4986, 0.0544], ["Ga", 0.4994, 0.833, 0.0552], ["Ga", 0.5004, 0.3329, 0.0544], ["Ga", 0.666, 0.6661, 0.0534], ["Ga", 0.8308, 0.9988, 0.0551], ["Ga", 0.6654, 0.1666, 0.0543], ["Ga", 0.8325, 0.5, 0.0539], ["Ga", 0.9987, 0.8319, 0.0553], ["Ga", 0.0004, 0.3329, 0.0548], ["N", 0.0, 0.5, 0.0681], ["N", 0.1667, 0.8333, 0.0681], ["N", 0.0, 0.0, 0.0681], ["N", 0.1667, 0.3333, 0.0681], ["N", 0.3333, 0.6667, 0.0681], ["N", 0.3333, 0.1667, 0.0681], ["N", 0.5, 0.5, 0.0681], ["N", 0.6667, 0.8333, 0.0681], ["N", 0.5, 0.0, 0.0681], ["N", 0.6667, 0.3333, 0.0681], ["N", 0.8333, 0.6667, 0.0681], ["N", 0.8333, 0.1667, 0.0681], ["Ga", 0.0, 0.5, 0.1093], ["Ga", 0.1667, 0.8333, 0.1093], ["Ga", 0.0, 0.0, 0.1093], ["Ga", 0.1667, 0.3333, 0.1093], ["Ga", 0.3333, 0.6667, 0.1093], ["Ga", 0.3333, 0.1667, 0.1093], ["Ga", 0.5, 0.5, 0.1093], ["Ga", 0.6667, 0.8333, 0.1093], ["Ga", 0.5, 0.0, 0.1093], ["Ga", 0.6667, 0.3333, 0.1093], ["Ga", 0.8333, 0.6667, 0.1093], ["Ga", 0.8333, 0.1667, 0.1093], ["N", 0.1667, 0.6667, 0.1228], ["N", 0.3333, 1.0, 0.1228], ["N", 0.1667, 0.1667, 0.1228], ["N", 0.3333, 0.5, 0.1228], ["N", 0.5, 0.8333, 0.1228], ["N", 0.5, 0.3333, 0.1228], ["N", 0.6667, 0.6667, 0.1228], ["N", 0.8333, 1.0, 0.1228], ["N", 0.6667, 0.1667, 0.1228], ["N", 0.8333, 0.5, 0.1228], ["N", 0.0, 0.8333, 0.1228], ["N", 1.0, 0.3333, 0.1228], ["Ga", 0.1667, 0.6667, 0.164], ["Ga", 0.3333, 1.0, 0.164], ["Ga", 0.1667, 0.1667, 0.164], ["Ga", 0.3333, 0.5, 0.164], ["Ga", 0.5, 0.8333, 0.164], ["Ga", 0.5, 0.3333, 0.164], ["Ga", 0.6667, 0.6667, 0.164], ["Ga", 0.8333, 1.0, 0.164], ["Ga", 0.6667, 0.1667, 0.164], ["Ga", 0.8333, 0.5, 0.164], ["Ga", 0.0, 0.8333, 0.164], ["Ga", 1.0, 0.3333, 0.164], ["N", 0.0, 0.5, 0.1774], ["N", 0.1667, 0.8333, 0.1774], ["N", 0.0, 0.0, 0.1774], ["N", 0.1667, 0.3333, 0.1774], ["N", 0.3333, 0.6667, 0.1774], ["N", 0.3333, 0.1667, 0.1774], ["N", 0.5, 0.5, 0.1774], ["N", 0.6667, 0.8333, 0.1774], ["N", 0.5, 0.0, 0.1774], ["N", 0.6667, 0.3333, 0.1774], ["N", 0.8333, 0.6667, 0.1774], ["N", 0.8333, 0.1667, 0.1774], ["Ga", 0.0, 0.5, 0.2186], ["Ga", 0.1667, 0.8333, 0.2186], ["Ga", 0.0, 0.0, 0.2186], ["Ga", 0.1667, 0.3333, 0.2186], ["Ga", 0.3333, 0.6667, 0.2186], ["Ga", 0.3333, 0.1667, 0.2186], ["Ga", 0.5, 0.5, 0.2186], ["Ga", 0.6667, 0.8333, 0.2186], ["Ga", 0.5, 0.0, 0.2186], ["Ga", 0.6667, 0.3333, 0.2186], ["Ga", 0.8333, 0.6667, 0.2186], ["Ga", 0.8333, 0.1667, 0.2186], ["N", 0.1667, 0.6667, 0.2321], ["N", 0.3333, 1.0, 0.2321], ["N", 0.1667, 0.1667, 0.2321], ["N", 0.3333, 0.5, 0.2321], ["N", 0.5, 0.8333, 0.2321], ["N", 0.5, 0.3333, 0.2321], ["N", 0.6667, 0.6667, 0.2321], ["N", 0.8333, 1.0, 0.2321], ["N", 0.6667, 0.1667, 0.2321], ["N", 0.8333, 0.5, 0.2321], ["N", 0.0, 0.8333, 0.2321], ["N", 1.0, 0.3333, 0.2321], ["H", 0.3333, 1.0, 0.2536], ["H", 0.1667, 0.1667, 0.2536], ["H", 0.3333, 0.5, 0.2536], ["H", 0.5, 0.8333, 0.2536], ["H", 0.6667, 0.6667, 0.2536], ["H", 0.6667, 0.1667, 0.2536], ["H", 0.8333, 0.5, 0.2536], ["H", 0.0, 0.8333, 0.2536], ["H", 1.0, 0.3333, 0.2536], ["O", 0.7483, 0.8746, 0.8253], ["O", 0.3856, 0.0617, 0.7708], ["Ga", 0.5602, 0.524, 0.885], ["O", 0.7367, 0.5856, 0.8014], ["Ga", 0.0826, 0.2369, 0.8022], ["Ga", 0.5224, 0.1813, 0.6537], ["O", 0.3174, 0.7657, 0.8111], ["O", 0.3874, 0.2119, 0.6306], ["O", 0.6733, 0.7077, 0.8776], ["O", 0.381, 0.1421, 0.9616], ["Ga", 0.4824, 0.678, 0.6469], ["Ga", 0.8411, 0.6032, 0.9245], ["Ga", 0.714, 0.5092, 0.658], ["O", 0.4069, 0.008, 0.6776], ["O", 0.2848, 0.9768, 0.9153], ["Ga", 0.821, 0.0045, 0.7057], ["O", 0.8889, 0.353, 0.7229], ["Ga", 0.1791, 0.0752, 0.8421], ["Ga", 0.1495, 0.1112, 0.7005], ["Ga", 0.5755, 0.451, 0.8195], ["O", 0.6789, 0.9611, 0.7738], ["Ga", 0.8413, 0.3313, 0.9443], ["O", 0.8634, 0.455, 0.9134], ["Ga", 0.7068, 0.2167, 0.7124], ["Ga", 0.9314, 0.5295, 0.7389], ["Ga", 0.2574, 0.3583, 0.8561], ["O", 0.0729, 0.9489, 0.8695], ["Ga", 0.2298, 0.0049, 0.7918], ["O", 0.88, 0.5068, 0.6679], ["O", 0.68, 0.337, 0.9587], ["O", 0.4931, 0.5153, 0.6316], ["O", 0.1457, 0.8472, 0.7686], ["Si", 0.3147, 0.9867, 0.9479], ["Ga", 0.9931, 0.8846, 0.9427], ["O", 0.005, 0.4841, 0.9619], ["O", 0.0713, 0.5678, 0.7639], ["O", 0.6509, 0.0754, 0.8238], ["O", 0.3002, 0.3047, 0.6875], ["Ga", 0.9773, 0.408, 0.8914], ["O", 0.7955, 0.0195, 0.8715], ["O", 0.7025, 0.1925, 0.6722], ["O", 0.2506, 0.963, 0.8277], ["O", 0.6906, 0.34, 0.6304], ["Ga", 0.3707, 0.8987, 0.8443], ["O", 0.7136, 0.2127, 0.7748], ["O", 0.2133, 0.4154, 0.8219], ["Ga", 0.3922, 0.5503, 0.7115], ["Ga", 0.1681, 0.4687, 0.7603], ["Ga", 0.8634, 0.3363, 0.6485], ["O", 0.8187, 0.1622, 0.6283], ["Si", 0.025, 0.6504, 0.6768], ["O", 0.5577, 0.3491, 0.6747], ["O", 0.7969, 0.96, 0.6684], ["O", 0.8662, 0.703, 0.9597], ["Ga", 0.2287, 0.9475, 0.7343], ["Ga", 0.5352, 0.365, 0.9384], ["O", 0.5332, 0.3618, 0.7827], ["Ga", 0.5531, 0.2153, 0.7682], ["O", 0.1633, 0.0625, 0.664], ["Ga", 0.8768, 0.7528, 0.7156], ["O", 0.3245, 0.8504, 0.731], ["O", 0.7845, 0.6459, 0.6285], ["O", 0.5984, 0.4167, 0.8561], ["O", 0.5859, 0.2635, 0.7288], ["Ga", 0.6328, 0.5284, 0.7609], ["O", 0.1628, 0.533, 0.9052], ["O", 0.0974, 0.2888, 0.7659], ["O", 0.0244, 0.3692, 0.6711], ["O", 0.0843, 0.1886, 0.8577], ["O", 0.0566, 0.919, 0.7165], ["Ga", 0.3459, 0.3422, 0.6499], ["O", 0.973, 0.9253, 0.6276], ["O", 0.0117, 0.6627, 0.7104], ["O", 0.3707, 0.5084, 0.8785], ["O", 0.8269, 0.1674, 0.9629], ["O", 0.4937, 0.4724, 0.7281], ["O", 0.4613, 0.7854, 0.8557], ["O", 0.3552, 0.5567, 0.6729], ["O", 0.1412, 0.323, 0.9594], ["O", 0.9929, 0.7705, 0.913], ["Ga", 0.177, 0.5059, 0.6501], ["O", 0.4531, 0.4284, 0.9627], ["O", 0.9491, 0.2782, 0.9193], ["Ga", 0.9758, 0.1555, 0.9436], ["O", 0.5138, 0.0158, 0.6285], ["O", 0.0145, 0.7824, 0.6645], ["O", 0.5059, 0.8475, 0.6677], ["O", 0.0026, 0.1513, 0.7087], ["O", 0.4938, 0.7433, 0.721], ["O", 0.4249, 0.9277, 0.9596], ["O", 0.4421, 0.7781, 0.915], ["Ga", 0.2446, 0.7469, 0.7732], ["Si", 0.4533, 0.7931, 0.9478], ["Ga", 0.6515, 0.8355, 0.8587], ["O", 0.9844, 0.0288, 0.918], ["O", 0.4557, 0.3065, 0.9033], ["Ga", 0.0391, 0.3331, 0.7075], ["O", 0.1327, 0.0963, 0.8046], ["O", 0.3267, 0.6216, 0.7728], ["O", 0.6514, 0.8146, 0.628], ["Ga", 0.3457, 0.8587, 0.6506], ["O", 0.3151, 0.6491, 0.9617], ["O", 0.7908, 0.8579, 0.7275], ["Ga", 0.9664, 0.0348, 0.8803], ["O", 0.4658, 0.0659, 0.865], ["O", 0.3346, 0.6861, 0.6271], ["O", 0.2065, 0.8916, 0.6276], ["O", 0.2035, 0.4743, 0.7216], ["Si", 0.0991, 0.9242, 0.6466], ["O", 0.798, 0.5869, 0.74], ["O", 0.7535, 0.678, 0.681], ["Ga", 0.468, 0.8914, 0.7057], ["Ga", 0.3553, 0.6123, 0.8121], ["Ga", 0.3349, 0.6741, 0.8853], ["Ga", 0.6892, 0.7214, 0.8063], ["Ga", 0.7978, 0.8037, 0.6499], ["O", 0.1617, 0.8839, 0.9632], ["O", 0.9072, 0.336, 0.8582], ["O", 0.6661, 0.0298, 0.7158], ["Ga", 0.6753, 0.015, 0.6507], ["O", 0.2963, 0.1342, 0.7233], ["O", 0.019, 0.4758, 0.6259], ["O", 0.6575, 0.5355, 0.9192], ["O", 0.597, 0.8239, 0.9622], ["O", 0.2309, 0.7686, 0.8715], ["Ga", 0.8118, 0.1578, 0.8462], ["O", 0.3392, 0.2472, 0.8477], ["O", 0.9875, 0.0143, 0.9667], ["Si", 0.7294, 0.0964, 0.7934], ["O", 0.2059, 0.3633, 0.6303], ["O", 0.62, 0.6835, 0.7695], ["O", 0.5023, 0.5803, 0.82], ["Ga", 0.4735, 0.2287, 0.8703], ["Ga", 0.4517, 0.3042, 0.7099], ["Ga", 0.1574, 0.4854, 0.943], ["O", 0.8918, 0.1668, 0.8083], ["Ga", 0.6311, 0.8233, 0.7485], ["Ga", 0.151, 0.8568, 0.8898], ["O", 0.1776, 0.6762, 0.6669]]}, "structure_after_r2scan": {"lattice_angstrom": [[9.567, 5.524, 0.0], [-9.567, 5.524, 0.0], [0.0, 0.0, 47.52]], "sites_fractional": [["Ga", 0.007, 0.5032, 0.5885], ["Ga", 0.1753, 0.8438, 0.5892], ["Ga", 0.0005, 0.9971, 0.59], ["Ga", 0.1724, 0.3392, 0.5919], ["Ga", 0.3369, 0.6707, 0.5877], ["Ga", 0.3454, 0.177, 0.5919], ["Ga", 0.5048, 0.5062, 0.5919], ["Ga", 0.6681, 0.8333, 0.5889], ["Ga", 0.5091, 0.0068, 0.5889], ["Ga", 0.6746, 0.3381, 0.5908], ["Ga", 0.8326, 0.6656, 0.5912], ["Ga", 0.8385, 0.1712, 0.59], ["N", 0.1716, 0.6753, 0.5764], ["N", 0.3424, 0.0098, 0.5766], ["N", 0.1706, 0.1676, 0.5793], ["N", 0.3379, 0.503, 0.5764], ["N", 0.5051, 0.8381, 0.5759], ["N", 0.5093, 0.3426, 0.5772], ["N", 0.6693, 0.6686, 0.5764], ["N", 0.8366, 0.0013, 0.5774], ["N", 0.6735, 0.1728, 0.5759], ["N", 0.8392, 0.5043, 0.577], ["N", 0.0022, 0.8316, 0.5769], ["N", 0.0064, 0.3339, 0.5762], ["Ga", 0.167, 0.6679, 0.5354], ["Ga", 0.3349, 0.0021, 0.5357], ["Ga", 0.1677, 0.1674, 0.5368], ["Ga", 0.3341, 0.4996, 0.5358], ["Ga", 0.5009, 0.8342, 0.5352], ["Ga", 0.5016, 0.3351, 0.5363], ["Ga", 0.6664, 0.6659, 0.5358], ["Ga", 0.8338, 0.0004, 0.5359], ["Ga", 0.6677, 0.168, 0.5355], ["Ga", 0.8335, 0.5005, 0.536], ["Ga", 0.9997, 0.8322, 0.5358], ["Ga", 0.0012, 0.3328, 0.5357], ["N", 0.0, 0.5, 0.5223], ["N", 0.1667, 0.8333, 0.5223], ["N", 0.0, 0.0, 0.5223], ["N", 0.1667, 0.3333, 0.5223], ["N", 0.3333, 0.6667, 0.5223], ["N", 0.3333, 0.1667, 0.5223], ["N", 0.5, 0.5, 0.5223], ["N", 0.6667, 0.8333, 0.5223], ["N", 0.5, 0.0, 0.5223], ["N", 0.6667, 0.3333, 0.5223], ["N", 0.8333, 0.6667, 0.5223], ["N", 0.8333, 0.1667, 0.5223], ["Ga", 0.0, 0.5, 0.4811], ["Ga", 0.1667, 0.8333, 0.4811], ["Ga", 0.0, 0.0, 0.4811], ["Ga", 0.1667, 0.3333, 0.4811], ["Ga", 0.3333, 0.6667, 0.4811], ["Ga", 0.3333, 0.1667, 0.4811], ["Ga", 0.5, 0.5, 0.4811], ["Ga", 0.6667, 0.8333, 0.4811], ["Ga", 0.5, 0.0, 0.4811], ["Ga", 0.6667, 0.3333, 0.4811], ["Ga", 0.8333, 0.6667, 0.4811], ["Ga", 0.8333, 0.1667, 0.4811], ["N", 0.1667, 0.6667, 0.4677], ["N", 0.3333, 1.0, 0.4677], ["N", 0.1667, 0.1667, 0.4677], ["N", 0.3333, 0.5, 0.4677], ["N", 0.5, 0.8333, 0.4677], ["N", 0.5, 0.3333, 0.4677], ["N", 0.6667, 0.6667, 0.4677], ["N", 0.8333, 1.0, 0.4677], ["N", 0.6667, 0.1667, 0.4677], ["N", 0.8333, 0.5, 0.4677], ["N", 0.0, 0.8333, 0.4677], ["N", 1.0, 0.3333, 0.4677], ["Ga", 0.1667, 0.6667, 0.4265], ["Ga", 0.3333, 1.0, 0.4265], ["Ga", 0.1667, 0.1667, 0.4265], ["Ga", 0.3333, 0.5, 0.4265], ["Ga", 0.5, 0.8333, 0.4265], ["Ga", 0.5, 0.3333, 0.4265], ["Ga", 0.6667, 0.6667, 0.4265], ["Ga", 0.8333, 1.0, 0.4265], ["Ga", 0.6667, 0.1667, 0.4265], ["Ga", 0.8333, 0.5, 0.4265], ["Ga", 0.0, 0.8333, 0.4265], ["Ga", 1.0, 0.3333, 0.4265], ["N", 0.0, 0.5, 0.413], ["N", 0.1667, 0.8333, 0.413], ["N", 0.0, 0.0, 0.413], ["N", 0.1667, 0.3333, 0.413], ["N", 0.3333, 0.6667, 0.413], ["N", 0.3333, 0.1667, 0.413], ["N", 0.5, 0.5, 0.413], ["N", 0.6667, 0.8333, 0.413], ["N", 0.5, 0.0, 0.413], ["N", 0.6667, 0.3333, 0.413], ["N", 0.8333, 0.6667, 0.413], ["N", 0.8333, 0.1667, 0.413], ["Ga", 0.0, 0.5, 0.3718], ["Ga", 0.1667, 0.8333, 0.3718], ["Ga", 0.0, 0.0, 0.3718], ["Ga", 0.1667, 0.3333, 0.3718], ["Ga", 0.3333, 0.6667, 0.3718], ["Ga", 0.3333, 0.1667, 0.3718], ["Ga", 0.5, 0.5, 0.3718], ["Ga", 0.6667, 0.8333, 0.3718], ["Ga", 0.5, 0.0, 0.3718], ["Ga", 0.6667, 0.3333, 0.3718], ["Ga", 0.8333, 0.6667, 0.3718], ["Ga", 0.8333, 0.1667, 0.3718], ["N", 0.1667, 0.6667, 0.3584], ["N", 0.3333, 1.0, 0.3584], ["N", 0.1667, 0.1667, 0.3584], ["N", 0.3333, 0.5, 0.3584], ["N", 0.5, 0.8333, 0.3584], ["N", 0.5, 0.3333, 0.3584], ["N", 0.6667, 0.6667, 0.3584], ["N", 0.8333, 1.0, 0.3584], ["N", 0.6667, 0.1667, 0.3584], ["N", 0.8333, 0.5, 0.3584], ["N", 0.0, 0.8333, 0.3584], ["N", 1.0, 0.3333, 0.3584], ["H", 0.3333, 1.0, 0.3369], ["H", 0.1667, 0.1667, 0.3369], ["H", 0.3333, 0.5, 0.3369], ["H", 0.5, 0.8333, 0.3369], ["H", 0.6667, 0.6667, 0.3369], ["H", 0.6667, 0.1667, 0.3369], ["H", 0.8333, 0.5, 0.3369], ["H", 0.0, 0.8333, 0.3369], ["H", 1.0, 0.3333, 0.3369], ["Ga", 0.9967, 0.4956, 0.0008], ["Ga", 0.1583, 0.8337, 0.0018], ["Ga", 0.9943, 0.9987, 0.0042], ["Ga", 0.1634, 0.3284, 0.9991], ["Ga", 0.3252, 0.6591, 0.0023], ["Ga", 0.3363, 0.1654, 0.9997], ["Ga", 0.4945, 0.4913, 0.9982], ["Ga", 0.6557, 0.829, 0.9993], ["Ga", 0.4893, 0.9914, 0.0013], ["Ga", 0.6627, 0.3304, 0.9984], ["Ga", 0.8299, 0.6664, 0.998], ["Ga", 0.8274, 0.1614, 0.0012], ["N", 0.1607, 0.666, 0.0134], ["N", 0.328, 0.9958, 0.0148], ["N", 0.1692, 0.1664, 0.0134], ["N", 0.3288, 0.4946, 0.0133], ["N", 0.4903, 0.8279, 0.0147], ["N", 0.5002, 0.3292, 0.014], ["N", 0.6612, 0.6634, 0.0117], ["N", 0.8219, 0.9936, 0.0146], ["N", 0.658, 0.1609, 0.0125], ["N", 0.8299, 0.4987, 0.0123], ["N", 0.9921, 0.8292, 0.0148], ["N", 0.997, 0.3288, 0.0142], ["Ga", 0.1658, 0.6667, 0.0548], ["Ga", 0.333, 0.0001, 0.0552], ["Ga", 0.1686, 0.1681, 0.0546], ["Ga", 0.3331, 0.4985, 0.0544], ["Ga", 0.4994, 0.8331, 0.0552], ["Ga", 0.5005, 0.333, 0.0544], ["Ga", 0.666, 0.6661, 0.0534], ["Ga", 0.8307, 0.999, 0.0551], ["Ga", 0.6653, 0.1665, 0.0542], ["Ga", 0.8325, 0.5001, 0.0539], ["Ga", 0.9984, 0.8318, 0.0552], ["Ga", 0.0003, 0.3328, 0.0547], ["N", 0.0, 0.5, 0.0681], ["N", 0.1667, 0.8333, 0.0681], ["N", 0.0, 0.0, 0.0681], ["N", 0.1667, 0.3333, 0.0681], ["N", 0.3333, 0.6667, 0.0681], ["N", 0.3333, 0.1667, 0.0681], ["N", 0.5, 0.5, 0.0681], ["N", 0.6667, 0.8333, 0.0681], ["N", 0.5, 0.0, 0.0681], ["N", 0.6667, 0.3333, 0.0681], ["N", 0.8333, 0.6667, 0.0681], ["N", 0.8333, 0.1667, 0.0681], ["Ga", 0.0, 0.5, 0.1093], ["Ga", 0.1667, 0.8333, 0.1093], ["Ga", 0.0, 0.0, 0.1093], ["Ga", 0.1667, 0.3333, 0.1093], ["Ga", 0.3333, 0.6667, 0.1093], ["Ga", 0.3333, 0.1667, 0.1093], ["Ga", 0.5, 0.5, 0.1093], ["Ga", 0.6667, 0.8333, 0.1093], ["Ga", 0.5, 0.0, 0.1093], ["Ga", 0.6667, 0.3333, 0.1093], ["Ga", 0.8333, 0.6667, 0.1093], ["Ga", 0.8333, 0.1667, 0.1093], ["N", 0.1667, 0.6667, 0.1228], ["N", 0.3333, 1.0, 0.1228], ["N", 0.1667, 0.1667, 0.1228], ["N", 0.3333, 0.5, 0.1228], ["N", 0.5, 0.8333, 0.1228], ["N", 0.5, 0.3333, 0.1228], ["N", 0.6667, 0.6667, 0.1228], ["N", 0.8333, 1.0, 0.1228], ["N", 0.6667, 0.1667, 0.1228], ["N", 0.8333, 0.5, 0.1228], ["N", 0.0, 0.8333, 0.1228], ["N", 1.0, 0.3333, 0.1228], ["Ga", 0.1667, 0.6667, 0.164], ["Ga", 0.3333, 1.0, 0.164], ["Ga", 0.1667, 0.1667, 0.164], ["Ga", 0.3333, 0.5, 0.164], ["Ga", 0.5, 0.8333, 0.164], ["Ga", 0.5, 0.3333, 0.164], ["Ga", 0.6667, 0.6667, 0.164], ["Ga", 0.8333, 1.0, 0.164], ["Ga", 0.6667, 0.1667, 0.164], ["Ga", 0.8333, 0.5, 0.164], ["Ga", 0.0, 0.8333, 0.164], ["Ga", 1.0, 0.3333, 0.164], ["N", 0.0, 0.5, 0.1774], ["N", 0.1667, 0.8333, 0.1774], ["N", 0.0, 0.0, 0.1774], ["N", 0.1667, 0.3333, 0.1774], ["N", 0.3333, 0.6667, 0.1774], ["N", 0.3333, 0.1667, 0.1774], ["N", 0.5, 0.5, 0.1774], ["N", 0.6667, 0.8333, 0.1774], ["N", 0.5, 0.0, 0.1774], ["N", 0.6667, 0.3333, 0.1774], ["N", 0.8333, 0.6667, 0.1774], ["N", 0.8333, 0.1667, 0.1774], ["Ga", 0.0, 0.5, 0.2186], ["Ga", 0.1667, 0.8333, 0.2186], ["Ga", 0.0, 0.0, 0.2186], ["Ga", 0.1667, 0.3333, 0.2186], ["Ga", 0.3333, 0.6667, 0.2186], ["Ga", 0.3333, 0.1667, 0.2186], ["Ga", 0.5, 0.5, 0.2186], ["Ga", 0.6667, 0.8333, 0.2186], ["Ga", 0.5, 0.0, 0.2186], ["Ga", 0.6667, 0.3333, 0.2186], ["Ga", 0.8333, 0.6667, 0.2186], ["Ga", 0.8333, 0.1667, 0.2186], ["N", 0.1667, 0.6667, 0.2321], ["N", 0.3333, 1.0, 0.2321], ["N", 0.1667, 0.1667, 0.2321], ["N", 0.3333, 0.5, 0.2321], ["N", 0.5, 0.8333, 0.2321], ["N", 0.5, 0.3333, 0.2321], ["N", 0.6667, 0.6667, 0.2321], ["N", 0.8333, 1.0, 0.2321], ["N", 0.6667, 0.1667, 0.2321], ["N", 0.8333, 0.5, 0.2321], ["N", 0.0, 0.8333, 0.2321], ["N", 1.0, 0.3333, 0.2321], ["H", 0.3333, 1.0, 0.2536], ["H", 0.1667, 0.1667, 0.2536], ["H", 0.3333, 0.5, 0.2536], ["H", 0.5, 0.8333, 0.2536], ["H", 0.6667, 0.6667, 0.2536], ["H", 0.6667, 0.1667, 0.2536], ["H", 0.8333, 0.5, 0.2536], ["H", 0.0, 0.8333, 0.2536], ["H", 1.0, 0.3333, 0.2536], ["O", 0.7524, 0.8851, 0.8255], ["O", 0.3928, 0.0794, 0.7696], ["Ga", 0.5743, 0.5478, 0.883], ["O", 0.7751, 0.6073, 0.8121], ["Ga", 0.0952, 0.2362, 0.8029], ["Ga", 0.5322, 0.2075, 0.6513], ["O", 0.3075, 0.7422, 0.8169], ["O", 0.3907, 0.2281, 0.6296], ["O", 0.6911, 0.7305, 0.8786], ["O", 0.3773, 0.1382, 0.9628], ["Ga", 0.488, 0.6892, 0.6462], ["Ga", 0.835, 0.6002, 0.9244], ["Ga", 0.7319, 0.5308, 0.6603], ["O", 0.4172, 0.0544, 0.6733], ["O", 0.2798, 0.968, 0.9159], ["Ga", 0.8361, 0.0128, 0.7067], ["O", 0.9023, 0.3582, 0.7231], ["Ga", 0.1875, 0.0719, 0.8431], ["Ga", 0.1617, 0.1177, 0.7021], ["Ga", 0.6056, 0.4627, 0.8217], ["O", 0.6847, 0.9607, 0.7743], ["Ga", 0.8414, 0.3313, 0.944], ["O", 0.8643, 0.4558, 0.9135], ["Ga", 0.7198, 0.222, 0.7124], ["Ga", 0.9434, 0.5329, 0.7389], ["Ga", 0.2678, 0.3557, 0.8575], ["O", 0.0729, 0.9445, 0.8694], ["Ga", 0.2415, 0.0048, 0.7927], ["O", 0.8953, 0.5233, 0.6678], ["O", 0.6828, 0.3406, 0.959], ["O", 0.4963, 0.5242, 0.6313], ["O", 0.1697, 0.8461, 0.7696], ["Si", 0.3119, 0.9851, 0.9482], ["Ga", 0.9907, 0.8829, 0.9428], ["O", 0.0056, 0.4837, 0.962], ["O", 0.0719, 0.556, 0.7659], ["O", 0.6637, 0.0846, 0.8238], ["O", 0.3202, 0.3271, 0.6877], ["Ga", 0.9818, 0.4128, 0.8915], ["O", 0.8052, 0.0331, 0.8722], ["O", 0.7239, 0.2043, 0.6729], ["O", 0.2633, 0.9624, 0.8284], ["O", 0.6963, 0.3405, 0.6297], ["Ga", 0.3777, 0.8993, 0.8474], ["O", 0.7236, 0.2126, 0.7742], ["O", 0.2248, 0.4106, 0.8231], ["Ga", 0.4001, 0.545, 0.7101], ["Ga", 0.1807, 0.4672, 0.7605], ["Ga", 0.8757, 0.346, 0.6488], ["O", 0.8305, 0.1712, 0.6284], ["Si", 0.0403, 0.6669, 0.6772], ["O", 0.5788, 0.3691, 0.6748], ["O", 0.8019, 0.9676, 0.6694], ["O", 0.8596, 0.6999, 0.9595], ["Ga", 0.2607, 0.9644, 0.7352], ["Ga", 0.5337, 0.3625, 0.9384], ["O", 0.5711, 0.3812, 0.784], ["Ga", 0.5688, 0.2246, 0.7679], ["O", 0.1629, 0.0781, 0.6647], ["Ga", 0.9002, 0.7662, 0.7172], ["O", 0.3449, 0.8701, 0.7237], ["O", 0.7924, 0.656, 0.6294], ["O", 0.5992, 0.4191, 0.8592], ["O", 0.6032, 0.2751, 0.7288], ["Ga", 0.6386, 0.5283, 0.7577], ["O", 0.1676, 0.5344, 0.9055], ["O", 0.1223, 0.29, 0.7667], ["O", 0.0405, 0.3883, 0.6711], ["O", 0.0914, 0.1901, 0.8582], ["O", 0.0792, 0.9308, 0.7197], ["Ga", 0.3478, 0.3541, 0.6492], ["O", 0.9779, 0.9347, 0.6282], ["O", 0.027, 0.67, 0.7111], ["O", 0.3812, 0.5117, 0.8792], ["O", 0.8285, 0.1686, 0.9627], ["O", 0.5059, 0.4747, 0.7281], ["O", 0.4716, 0.7957, 0.8584], ["O", 0.3654, 0.5746, 0.6731], ["O", 0.1419, 0.3224, 0.9598], ["O", 0.9883, 0.767, 0.9133], ["Ga", 0.188, 0.5241, 0.6488], ["O", 0.4607, 0.4351, 0.9625], ["O", 0.9556, 0.2835, 0.9194], ["Ga", 0.9776, 0.1557, 0.9433], ["O", 0.5236, 0.0159, 0.6277], ["O", 0.028, 0.8015, 0.6668], ["O", 0.5112, 0.8646, 0.6689], ["O", 0.017, 0.1611, 0.7089], ["O", 0.5135, 0.7373, 0.723], ["O", 0.4217, 0.9255, 0.9603], ["O", 0.4452, 0.7795, 0.9158], ["Ga", 0.2258, 0.722, 0.7818], ["Si", 0.4531, 0.7935, 0.9484], ["Ga", 0.6614, 0.8532, 0.8593], ["O", 0.9894, 0.0306, 0.9179], ["O", 0.4449, 0.263, 0.9081], ["Ga", 0.0525, 0.3425, 0.7066], ["O", 0.1428, 0.0935, 0.8056], ["O", 0.3317, 0.6216, 0.7751], ["O", 0.6576, 0.8225, 0.6287], ["Ga", 0.3609, 0.8918, 0.6531], ["O", 0.3152, 0.6485, 0.9621], ["O", 0.8122, 0.869, 0.7289], ["Ga", 0.9715, 0.0362, 0.8802], ["O", 0.4804, 0.0692, 0.8658], ["O", 0.3385, 0.6839, 0.6263], ["O", 0.211, 0.9067, 0.6278], ["O", 0.2159, 0.4791, 0.7222], ["Si", 0.1061, 0.9393, 0.6473], ["O", 0.8151, 0.5965, 0.741], ["O", 0.7692, 0.6937, 0.6826], ["Ga", 0.4957, 0.8837, 0.7082], ["Ga", 0.3636, 0.6018, 0.8136], ["Ga", 0.3381, 0.6765, 0.8863], ["Ga", 0.709, 0.7262, 0.8098], ["Ga", 0.8052, 0.8155, 0.6507], ["O", 0.1583, 0.8826, 0.9636], ["O", 0.9198, 0.3471, 0.8575], ["O", 0.6829, 0.0366, 0.7167], ["Ga", 0.6856, 0.0307, 0.6515], ["O", 0.3151, 0.1484, 0.7227], ["O", 0.0244, 0.4856, 0.6257], ["O", 0.6509, 0.5291, 0.9171], ["O", 0.5972, 0.8256, 0.9628], ["O", 0.2328, 0.7679, 0.8731], ["Ga", 0.8258, 0.1689, 0.8458], ["O", 0.3449, 0.2412, 0.8504], ["O", 0.9811, 0.0105, 0.9667], ["Si", 0.7401, 0.0982, 0.7936], ["O", 0.2069, 0.3704, 0.6302], ["O", 0.6478, 0.6852, 0.7721], ["O", 0.5171, 0.5822, 0.8217], ["Ga", 0.48, 0.227, 0.8732], ["Ga", 0.4675, 0.3102, 0.7084], ["Ga", 0.1572, 0.4842, 0.9431], ["O", 0.9042, 0.1714, 0.8079], ["Ga", 0.6523, 0.8215, 0.7507], ["Ga", 0.146, 0.8508, 0.8905], ["O", 0.192, 0.6977, 0.6659]]}, "definitions": "The barrier for holes is the channel's valence edge less the insulator's, and that for electrons is the insulator's conduction edge less the channel's. By our own rule, the glass's valence edge passes over one filled level for every 20 anions, which in oxides usually puts it 0.2 to 0.7 eV under the highest, and with nitrogen can put it further. Its conduction edge passes over up to as many empty levels that are spread over fewer than ten atoms.", "run_times": ["r²SCAN and HSE06 on the channel's crystal (4 atoms): 11 s on 16 vCPUs (Intel Xeon).", "melt, quench and vibrations of the glass with PET-MAD, 6 runs (125 atoms): 2,671 to 3,158 s each on 4 vCPUs (AMD EPYC).", "r²SCAN relaxation of the glass in the DFT code, 6 runs (125 atoms): 157 to 601 s each on 16 vCPUs (AMD EPYC, Intel Xeon).", "levels of the glass in the DFT code, once with HSE06 and twice with dielectric-dependent PBE0, 6 runs (125 atoms): 372 to 672 s each on 16 vCPUs (AMD EPYC).", "melt and quench of the insulator on the channel with PET-MAD, 10 runs (307 atoms): 683 to 2,522 s each on 16 vCPUs (AMD EPYC, Intel Xeon).", "r²SCAN relaxation of the stack in the DFT code, 10 runs (397 atoms): 315 to 1,356 s each on 16 vCPUs (AMD EPYC, Intel Xeon)."]}